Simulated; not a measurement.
{"formula": "Y6Rh2N", "space_group": "P2_1/c", "property": "Bader charges", "method": {"name": "r²SCAN, with Bader's analysis of the density", "program": "our DFT code", "known_error": "In our tests on over 100 crystals, our DFT code's and VASP's mean charges of an element differed by 0.01 e in the median, and by about 0.3 e at most, in perchlorates, where our DFT code's match a calculation with all the electrons."}, "notes": ["Sites are numbered by element in the order of the structure's list, and are given only where an element's atoms differ by 0.05 e or more.", "A Bader charge is not an oxidation state: in a salt it's usually smaller, and in an alloy it also counts how the atoms share the space.", "Our own script averages the atoms' charges, and gives any maximum of the density on a bond between two like atoms of a non-metal or metalloid to those atoms.", "Electrons between the atoms, as in an electride, count as an atom's unless the density has a maximum there."], "values": {"mean_charges_e": {"Y": 1.39, "Rh": -2.94, "N": -2.03}, "charges_of_unlike_sites_e": {"Y1": 1.38, "Y2": 1.35, "Y3": 1.43}, "mean_basin_volumes_Å3": {"Y": 19.0, "Rh": 39.0, "N": 16.1}, "electrons_outside_the_atoms_per_formula_unit": 0.43}, "structure": {"cell": {"a": 6.494, "b": 6.993, "c": 11.329, "beta": 124.14}, "sites": [["Y", "4e", 0.1305, 0.042, 0.2428], ["Y", "4e", 0.2359, 0.6946, 0.0606], ["Y", "4e", 0.3638, 0.1752, 0.0569], ["Rh", "4e", 0.2852, 0.0891, 0.7542], ["N", "2a", 0, 0, 0]], "relaxed_in": "r²SCAN", "starting_structure": "a calculated one from the Alexandria database"}, "ground_state": {"method": "r²SCAN", "program": "our DFT code", "energy_above_hull_meV_per_atom": 34, "magnetic_order": "none"}, "notes_on_the_results": {"notes": ["The density has maxima away from the nuclei, whose 0.43 electrons per formula unit belong to no atom.", "The basins leave out 2% of the cell, where the density is under 0.001 electrons per bohr³ or belongs to no atom."]}, "run_times": {"this_property": ["Our DFT code, r²SCAN single point with Bader charges (18 atoms, 240 k-points): 23 s on 16 vCPUs (AMD EPYC)."]}}